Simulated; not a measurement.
{"formula": "Pd8SbTe2", "space_group": "C2/m", "property": "plasma frequency and Fermi velocity", "method": {"name": "r²SCAN", "program": "The DFT code and BoltzTraP2 26.3.1", "known_error": "In our tests on 28 metals, its plasma frequencies missed the measured ones by 13% in the median and were mostly too high, most of all in the magnets Fe and FeSn, at 1.7 and 2.6 times the measured."}, "notes": ["BoltzTraP2 interpolated the bands from 908 irreducible k-points. The sums over the Fermi surface are at 300 K, without spin–orbit coupling. The plasma frequency is Drude's, unscreened. All electrons are taken to have one mean free path λ, which isn't calculated. Correlations that make electrons heavier are left out."], "values": {"plasma_frequency_eV": 3.41, "rms_fermi_velocity_1e5_m_per_s": 4.44, "resistivity_times_mean_free_path_1e-16_ohm_m2": 20.0, "lowest_plasma_frequency_eV": 2.85, "highest_plasma_frequency_eV": 3.68, "resistivity_times_mean_free_path_along_best_axis_1e-16_ohm_m2": 16.4, "resistivity_times_mean_free_path_along_worst_axis_1e-16_ohm_m2": 28.2}, "structure": {"cell": {"a": 15.19, "b": 4.176, "c": 6.263, "beta": 107.67}, "sites": [["Pd", "4i", 0.0856, 0, 0.4472], ["Pd", "4i", 0.1767, 0, 0.9274], ["Pd", "4i", 0.3562, 0, 0.7974], ["Pd", "4i", 0.4644, 0, 0.2533], ["Sb", "2a", 0, 0, 0], ["Te", "4i", 0.3067, 0, 0.3401]], "relaxed_in": "r²SCAN", "starting_structure": "a calculated one from the Alexandria database"}, "ground_state": {"method": "r²SCAN", "program": "dft", "energy_above_hull_meV_per_atom": 32, "magnetic_order": "none"}, "notes_on_the_results": {"notes": ["The plasma frequency is 3.68 eV at 20° from the normal to the ab plane, 3.64 along b and 2.85 along [10−1], with a root mean square of 3.41. On their own k-mesh, these sums have 0.39 states per eV and atom at the Fermi level.", "The resistivity times λ is 16.4 × 10⁻¹⁶ Ω m² at 16° from the normal to the ab plane, 18.7 along b and 28.2 at 16° from a, with a harmonic mean of 20.0."]}, "run_times": {"this_property": ["r²SCAN single point with band energies, 5 runs (11 atoms, 240 k-points): from 18 s (bands at 121 k-points) to 33 s (bands at 908 k-points) on 16 vCPUs (AMD EPYC), summing to 2.0 min.", "BoltzTraP2, band interpolation and Boltzmann transport, 3 runs (11 atoms, 7 bands): from 3 s (121 irreducible k-points) to 8 s (908 irreducible k-points) on 4 vCPUs (AMD EPYC), summing to 16 s.", "Together these used 33 vCPU-minutes."]}}